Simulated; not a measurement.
{"material": "amorphous Hf₀.₈Sr₀.₂O₁.₈ on GaN", "family": "amorphous insulators on GaN and silicon carbide", "design": {"channel": "GaN", "host": "Hf", "guest": "Sr", "share": 0.2, "nitrogen": 0}, "what": "one cell of amorphous Hf₀.₈Sr₀.₂O₁.₈", "formula": "Hf28Sr7O63", "method": "Quenched from the melt with the learned potential PET-MAD, which also gave the vibrations, and relaxed with its cell in r²SCAN (our DFT code). The gap with vibrations is from one snapshot, so its difference from the gap at rest is noisy. A gap is at Γ. It passes over one filled level for every 20 anions, and up to as many empty ones that are spread over fewer than ten atoms. The optical permittivity is from r²SCAN in VASP.", "check_against_measurements": {"summary": "Barriers for holes were compared with 18 photoemission values from three groups, mostly of simple oxides on GaN. A change of insulator within one group's values was 0.63 eV off, against 1.03 eV for predicting no change, but among the metal oxides alone it was hardly better than predicting no change. Barriers for electrons failed the same check (1.6 eV off, no better than no change), and oxynitrides, the interface's own dipole and the other properties are unchecked.", "properties": {"barrier for holes": {"bar": "missed, with an error in a change of 0.63 eV, where 0.5 was allowed and predicting no change gives 1.03", "least_change_taken_as_resolved": "0.65 eV"}}, "failed": {"barrier for electrons": "an error in a change of 1.63 eV, against a bar of 0.50 and 1.60 for predicting no change"}}, "known_limit": "Against 12 measured cases on GaN and SiC, ten of this method's conduction edges were within about 0.8 eV, as often high as low. MgO's was about 3 eV too low, and that of an oxide of Al and Ti 1.5 eV too high. So a change in the barrier for electrons between insulators was no better than predicting none.", "caveats": ["By our own rule, a cell is partly crystallised if its cations' strongest Bragg peak is over half a perfect crystal's. Glassy ones have 0.15 to 0.4 of it, and some lie between.", "The hybrid's gaps of these glasses can miss those of real films by about 2 eV either way. Silica's is 9.9 eV against a measured 8.9 (Afanas'ev and Stesmans, 2000), and MgO's barriers on GaN are 2.3 eV for holes and 0.1 for electrons, against a measured 1.2 and 2.8 (Supardan and colleagues, 2019)."], "quench_ps": 13.8, "partly_crystallised": false, "density_g_cm3": 7.72, "optical_permittivity_zz": 3.71, "gap_ev": {"r2scan": 4.238, "hse06": 5.304, "dielectric_dependent_pbe0": 6.24, "dielectric_dependent_pbe0_with_vibrations": 6.066}, "cations": {"Hf": {"anions_around": 5.929, "median_bond_angstrom": 2.082}, "Sr": {"anions_around": 7.143, "median_bond_angstrom": 2.648}}, "largest_force_left_ev_angstrom": 0.019, "structure_from_learned_potential": {"lattice_angstrom": [[11.28, 0.0, 0.0], [0.0, 11.28, 0.0], [0.0, 0.0, 11.28]], "sites_fractional": [["O", 0.2329, 0.5204, 0.4617], ["O", 0.0298, 0.8886, 0.2927], ["O", 0.4481, 0.1784, 0.1], ["O", 0.0309, 0.1478, 0.9773], ["Hf", 0.0515, 0.2344, 0.5749], ["Sr", 0.3973, 0.2978, 0.5322], ["O", 0.4436, 0.2334, 0.3339], ["Hf", 0.3113, 0.7933, 0.0566], ["Hf", 0.6901, 0.9543, 0.7706], ["O", 0.056, 0.0553, 0.5322], ["O", 0.4147, 0.3982, 0.7579], ["Hf", 0.2773, 0.2992, 0.7931], ["O", 0.4461, 0.8097, 0.945], ["O", 0.4174, 0.4442, 0.2068], ["O", 0.6833, 0.8252, 0.8963], ["Hf", 0.563, 0.3766, 0.3167], ["O", 0.0229, 0.415, 0.5796], ["O", 0.9793, 0.8507, 0.5321], ["Hf", 0.5809, 0.9039, 0.0215], ["Sr", 0.0818, 0.4582, 0.0329], ["O", 0.9709, 0.3715, 0.8552], ["O", 0.3709, 0.6594, 0.671], ["Hf", 0.2351, 0.6874, 0.5516], ["O", 0.5531, 0.3496, 0.9946], ["Hf", 0.8257, 0.7022, 0.8647], ["Hf", 0.495, 0.8196, 0.2913], ["Sr", 0.5746, 0.5942, 0.0755], ["O", 0.8571, 0.5817, 0.711], ["Hf", 0.1019, 0.1784, 0.2674], ["O", 0.2952, 0.1236, 0.8325], ["O", 0.2422, 0.3026, 0.975], ["O", 0.2298, 0.1329, 0.1501], ["O", 0.3874, 0.6937, 0.1886], ["Hf", 0.9133, 0.6936, 0.5734], ["Hf", 0.0794, 0.4458, 0.3732], ["Hf", 0.0726, 0.7946, 0.9266], ["Sr", 0.6739, 0.4042, 0.8327], ["O", 0.7199, 0.5828, 0.926], ["Hf", 0.3419, 0.5688, 0.3227], ["O", 0.1633, 0.5533, 0.2487], ["O", 0.6662, 0.0263, 0.124], ["Sr", 0.3351, 0.912, 0.7619], ["Hf", 0.9026, 0.1994, 0.8634], ["Hf", 0.3285, 0.5723, 0.822], ["Hf", 0.1336, 0.9253, 0.4395], ["O", 0.2443, 0.7126, 0.8922], ["O", 0.6803, 0.3298, 0.4433], ["O", 0.6578, 0.5218, 0.2599], ["O", 0.9335, 0.134, 0.2471], ["O", 0.8449, 0.0282, 0.8219], ["O", 0.0967, 0.3417, 0.2108], ["O", 0.2091, 0.9287, 0.9839], ["O", 0.0048, 0.6293, 0.8811], ["O", 0.4128, 0.9265, 0.1518], ["O", 0.8895, 0.2265, 0.4873], ["Hf", 0.9548, 0.9733, 0.6747], ["Hf", 0.6034, 0.9913, 0.4931], ["O", 0.5629, 0.8974, 0.6479], ["O", 0.5589, 0.1493, 0.5767], ["Hf", 0.7311, 0.2052, 0.5722], ["O", 0.7633, 0.0247, 0.6086], ["O", 0.3846, 0.5204, 0.9792], ["O", 0.4632, 0.9807, 0.3733], ["O", 0.1893, 0.4684, 0.8028], ["O", 0.2412, 0.864, 0.5742], ["O", 0.071, 0.8954, 0.7804], ["O", 0.6375, 0.8364, 0.4017], ["O", 0.8977, 0.4092, 0.3204], ["O", 0.7687, 0.6397, 0.4829], ["O", 0.5935, 0.0436, 0.8973], ["O", 0.9095, 0.8113, 0.9801], ["O", 0.1369, 0.7366, 0.0974], ["O", 0.7186, 0.0908, 0.3899], ["O", 0.9895, 0.6089, 0.4117], ["O", 0.4661, 0.4762, 0.4275], ["O", 0.2273, 0.0553, 0.3525], ["Hf", 0.014, 0.4975, 0.7395], ["Hf", 0.8141, 0.5675, 0.3289], ["O", 0.7674, 0.2466, 0.9659], ["O", 0.8286, 0.8121, 0.707], ["O", 0.781, 0.2651, 0.7235], ["O", 0.4167, 0.7084, 0.414], ["Hf", 0.6304, 0.1842, 0.0517], ["O", 0.6163, 0.7915, 0.1593], ["Hf", 0.3947, 0.3527, 0.059], ["Hf", 0.381, 0.0909, 0.2528], ["Sr", 0.8114, 0.9157, 0.2468], ["Hf", 0.0595, 0.7171, 0.259], ["O", 0.1889, 0.7505, 0.3846], ["O", 0.1335, 0.2741, 0.4161], ["O", 0.0849, 0.6472, 0.6383], ["O", 0.2188, 0.2614, 0.6378], ["Hf", 0.1952, 0.107, 0.9795], ["O", 0.0074, 0.1479, 0.7237], ["O", 0.6756, 0.2706, 0.2057], ["Sr", 0.5697, 0.6848, 0.5576], ["Hf", 0.8103, 0.2339, 0.3224], ["O", 0.8841, 0.6854, 0.2203]]}, "structure_after_r2scan": {"lattice_angstrom": [[11.136, -0.241, 0.068], [-0.241, 11.139, -0.071], [0.068, -0.071, 11.483]], "sites_fractional": [["O", 0.2227, 0.5349, 0.4629], ["O", 0.0247, 0.8943, 0.2889], ["O", 0.4518, 0.1801, 0.0985], ["O", 0.0306, 0.1381, 0.9653], ["Hf", 0.0539, 0.2475, 0.5758], ["Sr", 0.3423, 0.1344, 0.5223], ["O", 0.433, 0.2187, 0.3394], ["Hf", 0.313, 0.7782, 0.058], ["Hf", 0.6879, 0.9351, 0.7589], ["O", 0.0815, 0.0651, 0.547], ["O", 0.4378, 0.432, 0.7828], ["Hf", 0.2937, 0.3198, 0.7823], ["O", 0.4559, 0.7523, 0.9504], ["O", 0.4096, 0.4306, 0.2213], ["O", 0.692, 0.8215, 0.8982], ["Hf", 0.5481, 0.3688, 0.3452], ["O", 0.0225, 0.425, 0.584], ["O", 0.9749, 0.8602, 0.5349], ["Hf", 0.5757, 0.8988, 0.0078], ["Sr", 0.1047, 0.4782, 0.0288], ["O", 0.9813, 0.3768, 0.8533], ["O", 0.3667, 0.6796, 0.6795], ["Hf", 0.2435, 0.7048, 0.55], ["O", 0.5526, 0.3688, 0.0103], ["Hf", 0.8321, 0.7039, 0.8701], ["Hf", 0.4969, 0.8162, 0.2858], ["Sr", 0.5815, 0.5905, 0.0882], ["O", 0.8614, 0.5822, 0.7189], ["Hf", 0.103, 0.1861, 0.2546], ["O", 0.297, 0.1351, 0.8113], ["O", 0.2468, 0.3006, 0.9604], ["O", 0.2298, 0.1348, 0.1367], ["O", 0.3875, 0.6879, 0.1947], ["Hf", 0.9129, 0.6945, 0.5799], ["Hf", 0.0749, 0.453, 0.3747], ["Hf", 0.08, 0.8094, 0.9293], ["Sr", 0.6688, 0.4119, 0.833], ["O", 0.7288, 0.5829, 0.9387], ["Hf", 0.3397, 0.564, 0.3291], ["O", 0.1607, 0.5619, 0.2525], ["O", 0.669, 0.0367, 0.0847], ["Sr", 0.3583, 0.9134, 0.7623], ["Hf", 0.8992, 0.2051, 0.864], ["Hf", 0.3513, 0.594, 0.8369], ["Hf", 0.1224, 0.9298, 0.4376], ["O", 0.2381, 0.7168, 0.8955], ["O", 0.6752, 0.323, 0.458], ["O", 0.6478, 0.5176, 0.2772], ["O", 0.9309, 0.1406, 0.242], ["O", 0.8357, 0.0329, 0.8171], ["O", 0.1026, 0.3491, 0.2027], ["O", 0.2298, 0.9315, 0.9793], ["O", 0.0101, 0.6406, 0.8825], ["O", 0.4162, 0.9194, 0.1383], ["O", 0.8857, 0.2219, 0.4974], ["Hf", 0.9589, 0.9821, 0.6787], ["Hf", 0.6171, 0.9703, 0.4862], ["O", 0.572, 0.8685, 0.6349], ["O", 0.5521, 0.1182, 0.5764], ["Hf", 0.7223, 0.1995, 0.5809], ["O", 0.7657, 0.0182, 0.6035], ["O", 0.3518, 0.5234, 0.0037], ["O", 0.4672, 0.9772, 0.3623], ["O", 0.2057, 0.4837, 0.7999], ["O", 0.2545, 0.8885, 0.5648], ["O", 0.072, 0.9102, 0.7862], ["O", 0.6343, 0.816, 0.3945], ["O", 0.894, 0.4095, 0.3276], ["O", 0.7669, 0.6314, 0.4945], ["O", 0.5503, 0.9942, 0.8599], ["O", 0.915, 0.8208, 0.9905], ["O", 0.136, 0.7396, 0.1008], ["O", 0.7187, 0.0825, 0.3859], ["O", 0.9849, 0.6142, 0.4132], ["O", 0.4589, 0.4818, 0.4395], ["O", 0.2256, 0.0592, 0.3436], ["Hf", 0.0256, 0.5087, 0.7432], ["Hf", 0.8085, 0.5665, 0.3379], ["O", 0.7663, 0.2623, 0.9672], ["O", 0.8332, 0.8112, 0.7112], ["O", 0.7678, 0.2618, 0.7303], ["O", 0.4046, 0.7126, 0.4181], ["Hf", 0.6363, 0.2107, 0.0725], ["O", 0.6212, 0.8002, 0.1532], ["Hf", 0.3871, 0.3564, 0.0657], ["Hf", 0.3787, 0.0829, 0.2374], ["Sr", 0.8289, 0.9129, 0.187], ["Hf", 0.056, 0.7197, 0.2621], ["O", 0.1776, 0.7632, 0.3902], ["O", 0.1197, 0.2763, 0.409], ["O", 0.0875, 0.6619, 0.6369], ["O", 0.2289, 0.2824, 0.6298], ["Hf", 0.1995, 0.1115, 0.9619], ["O", 1.0, 0.1626, 0.7206], ["O", 0.6764, 0.2759, 0.2252], ["Sr", 0.5591, 0.6582, 0.5497], ["Hf", 0.8124, 0.2311, 0.3351], ["O", 0.8801, 0.6802, 0.2225]]}, "run_times": ["r²SCAN and HSE06 on the channel's crystal in our DFT code (4 atoms): 11 s on 16 vCPUs (Intel Xeon).", "melt, quench and vibrations of the glass with PET-MAD, 6 runs (98 atoms): 1,876 to 2,606 s each on 4 vCPUs (AMD EPYC).", "r²SCAN relaxation of the glass in our DFT code, 6 runs (98 atoms): 123 to 429 s each on 16 vCPUs (AMD EPYC, Intel Xeon).", "levels of the glass in our DFT code, once with HSE06 and twice with dielectric-dependent PBE0, 6 runs (98 atoms): 647 to 1,351 s each on 16 vCPUs (AMD EPYC, Intel Xeon).", "melt and quench of the insulator on the channel with PET-MAD, 10 runs (275 atoms): 570 to 1,622 s each on 16 vCPUs (AMD EPYC, Intel Xeon).", "r²SCAN relaxation of the stack in our DFT code, 10 runs (365 atoms): 509 to 1,015 s each on 16 vCPUs (AMD EPYC, Intel Xeon)."]}